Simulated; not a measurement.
{"formula": "PbTiO3", "space_group": "P4mm", "property": "point defect", "of": {"defect": "interstitial H"}, "method": {"name": "HSE06 supercell at one k-point, with the atoms relaxed from where r²SCAN left them after a search in PBEsol, and corrected for its size, with r²SCAN's changes of energy in a larger supercell of 125 atoms", "program": "VASP 6.6.1, with our DFT code for the band gap and the permittivities, and pydefect 0.10.1 for the correction", "known_error": "Hydrogen's levels were 0.09 eV from measured ones on average in eight semiconductors, though in wide gaps it came out deep where a shallow state is also seen; those tests had no larger supercell and no relaxation in the hybrid."}, "notes": ["Charges from +1 to −1 were calculated, in a supercell of 60 atoms whose images lie 9.7 Å apart. There, at one mean-value k-point, away from Γ, VASP relaxed 18 defect structures with PBEsol, and then, with r²SCAN, the best at each charge that the defect held. A relaxation stops, often at its first step in the second functional, once it is predicted to gain under 4 meV more in the first or 8 meV in the second, and that gain is counted. One that runs out of steps may have up to 50 meV left. The size correction (after Kumagai and Oba) uses a static permittivity of 17 to 52 by axis.", "Only its likeliest places were calculated, so a lower one may have been missed. Only the nearest neighbours are listed, so longer bonds may be left out.", "In such a compound of Pb and Ti, HSE06's gap may be too wide as well as too narrow, and the levels' depths err with it.", "The remaining notes are on the crystal's structure and ground state.", "The gap in r²SCAN is typically 20 to 30% too narrow, by our tests."], "caution": "The crystal's structure or ground state is in some doubt; see the notes after the results.", "values": {"host_band_gap_eV": 3.12, "stable_charges": [1, 0, -1], "transition_levels": [{"charges": "+1/0", "above_valence_band_eV": 2.74, "below_conduction_band_eV": 0.38}, {"charges": "0/-1", "above_valence_band_eV": 2.99, "below_conduction_band_eV": 0.13}], "capture_of_a_carrier": {"charge_before": 0, "captures": "hole", "zero_phonon_line_eV": 2.74, "relaxation_energy_eV": 0.87, "mean_phonon_energy_meV": 81, "huang_rhys_factor": 10.8, "classical_barrier_to_nonradiative_capture_eV": 1.01, "emission_peak_if_radiative_eV": 1.87, "emission_width_at_300_K_eV": 0.65}}, "structure": {"cell": {"a": 3.842, "c": 4.486}, "sites": [["Pb", "1a", 0, 0, 0], ["Ti", "1b", 0.5, 0.5, 0.4515], ["O", "1b", 0.5, 0.5, 0.8397], ["O", "2c", 0.5, 0, 0.3486]], "relaxed_in": "r²SCAN", "starting_structure": "a measured one from the Crystallography Open Database"}, "ground_state": {"method": "r²SCAN", "program": "our DFT code", "energy_above_hull_meV_per_atom": 0, "magnetic_order": "none"}, "notes_on_the_results": {"notes": ["VASP then relaxed the perfect cell and four of the defect's structures in HSE06, on the same lattice. The perfect cell's atoms moved by up to 0.03 Å, which gained 0.11 eV, and the defect's structures were given the same moves beforehand. The valence-band top is the perfect cell's highest level, moved by r²SCAN's step from its k-point to the true top. The gap of 3.12 eV is HSE06's by our DFT code on r²SCAN's structure, plus the 0.06 eV by which relaxing widened it at the cell's k-point. These values leave out spin–orbit coupling, which narrows the ground state's gap by 0.02 eV.", "With r²SCAN, VASP also relaxed the states that are stable or nearly so in a larger supercell, of 125 atoms whose images lie 12.4 Å apart, and corrected them likewise. That changed their energies by −0.01 eV at +1, −0.09 eV at 0 and −0.04 eV at −1. HSE06 wasn't run in that cell, and its energies at those charges are given the same changes.", "As the Fermi level rises through the gap, the defect's charge goes from +1 to 0, then −1. (+1/0) lies 2.74 eV above the valence-band top and 0.38 eV below the conduction-band bottom. (0/−1) lies 2.99 eV above the valence-band top and 0.13 eV below the conduction-band bottom.", "Counting from the valence-band top, the study from r²SCAN's energies, in HSE06's gap of 3.06 eV on r²SCAN's structure, has (+1/−1) at 2.71 eV.", "At a charge of +1, it has 1 O at 0.97 Å. At a charge of 0, with one unpaired electron and 75% of the atoms' spin on one Ti, it has 1 O at 0.97 Å. At a charge of −1, it has 1 Ti at 1.66 Å.", "The defect's own relaxation in HSE06 gained 0.01 eV at +1, 0.11 eV at 0 and 0.02 eV at −1.", "From H₂ gas at 1000 K and 1 bar, whatever else that would form, H⁺ costs −0.70 eV with the Fermi level at the valence-band top.", "At a charge of 0 the defect can capture a hole from the valence-band top, which frees 2.74 eV. The atoms then move, by 1.9 amu^½ Å in mass-weighted distance, and give 0.87 eV to phonons, so the emission peaks at 1.87 eV. Of that relaxation, 0.28 eV is the correction for the cell's size, mostly for the ions' polarisation beyond it. The motion and its forces are only those within the cell. By the forces that set off that motion, the phonons' mean energy is 81 meV, and so the Huang–Rhys factor is 11. That makes the band 0.62 eV wide at half its height in the cold, and 0.65 eV at 300 K. The two states' parabolas cross 1.0 eV up, which is the classical barrier to capture without light. Any error in HSE06's gap passes into these energies. Stiff modes rule the phonons' mean energy, so the Huang–Rhys factor is a lower bound. In our one test, HSE06 put the emission of C in GaN 0.6 eV too low.", "The remaining notes are on the crystal's structure and ground state.", "Its cell's c ends 8% longer than in the measured structure from which it began, which is beyond the usual error."]}, "run_times": {"this_property": ["Our DFT code, r²SCAN single point, 2 runs (5 atoms): 3 s (150 k-points) and 5 s (588 k-points) on 4 vCPUs (AMD EPYC).", "Our DFT code, HSE06 single point with band energies (5 atoms, 180 k-points, bands at 2 k-points): 19 s on 16 vCPUs (AMD EPYC).", "Our DFT code, r²SCAN single point with band energies (5 atoms, 256 k-points, bands at 4 k-points): 7 s on 4 vCPUs (Intel Xeon).", "Our DFT code, r²SCAN DFPT Γ-point phonons, permittivity and Born charges with their ground state (5 atoms, 150 k-points, further k-points of its own for the field's response): 19 s on 4 vCPUs (Intel Xeon 6975P-C).", "pydefect, finite-size charge corrections, 28 runs: 2 to 4 s each on 4 vCPUs (AMD EPYC), summing to 62 s.", "Its runs, timed or not, include those on the perfect crystal, and the semilocal search for the defect's structures."]}}